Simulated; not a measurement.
{"formula": "NaLi2(NH)(NH2)", "space_group": "Pm", "property": "Bader charges", "method": {"name": "r²SCAN, with Bader's analysis of the density", "program": "our DFT code", "known_error": "In our tests on over 100 crystals, our DFT code's and VASP's mean charges of an element differed by 0.01 e in the median, and by about 0.3 e at most, in perchlorates, where our DFT code's match a calculation with all the electrons."}, "notes": ["Sites are numbered by element in the order of the structure's list, and are given only where an element's atoms differ by 0.05 e or more.", "A Bader charge is not an oxidation state: in a salt it's usually smaller, and in an alloy it also counts how the atoms share the space.", "Our own script averages the atoms' charges, and gives any maximum of the density on a bond between two like atoms of a non-metal or metalloid to those atoms.", "The remaining notes are on the crystal's structure and ground state.", "The gap in r²SCAN is typically 20 to 30% too narrow, by our tests."], "values": {"mean_charges_e": {"Na": 0.84, "Li": 0.87, "N": -1.65, "H": 0.24}, "charges_of_unlike_sites_e": {"N1": -1.45, "N2": -1.85, "H1": 0.18, "H2": 0.27}, "mean_basin_volumes_Å3": {"Na": 9.4, "Li": 3.1, "N": 20.8, "H": 4.7}}, "structure": {"cell": {"a": 3.575, "b": 3.574, "c": 5.706, "beta": 101.53}, "sites": [["Na", "1a", 0, 0, 0], ["Li", "1a", 0.3164, 0, 0.6153], ["Li", "1b", 0.8224, 0.5, 0.6435], ["N", "1a", 0.771, 0, 0.4008], ["N", "1b", 0.3604, 0.5, 0.802], ["H", "1b", 0.4982, 0.5, 0.9782], ["H", "2c", 0.6322, 0.2186, 0.3053]], "relaxed_in": "r²SCAN", "starting_structure": "a calculated one, made by putting other elements into a structure from the Materials Project or the Crystallography Open Database and relaxing it with the learned potential PET-OMat"}, "ground_state": {"method": "r²SCAN", "program": "our DFT code", "energy_above_hull_meV_per_atom": 16, "magnetic_order": "none"}, "run_times": {"this_property": ["Our DFT code, r²SCAN single point with Bader charges (8 atoms, 528 k-points): 16 s on 4 vCPUs (Intel Xeon)."]}}